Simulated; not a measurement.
{"formula": "Ba3Sr", "space_group": "P2/m", "property": "orbital make-up of the electronic states", "method": {"name": "r²SCAN, with Löwdin's projections of the states", "program": "our DFT code", "known_error": "In our tests on 61 crystals, our DFT code and VASP agreed within 0.05 eV on a centre and 1 point on a share nine times in ten, but another choice of orbitals often changes a share by 10 to 60% of itself, and typically moves a centre by 0.1 eV, or by 0.3 for an early metal's d and 0.7 for a metal's p."}, "notes": ["Our DFT code projects the states on free atoms' orbitals, made orthogonal by Löwdin's method, and our own script averages over energy, so counts and shares are approximate.", "A shell's centre is the mean energy of the middle 80% of its filled states, over all its element's atoms, and its marks are the means around their 10% and 90% points. Its count includes its share of the bonds, so a formally empty shell has one too.", "Energies are from the Fermi level, and states are counted down to −17 eV. A shell may have gaps between its marks, so its centre is a mean and needn't be a level. Weight in a distant band can pull a mark far out, and the centre too.", "Densities of states are of both spins, and are converged to about 5%, except beside narrow peaks and in dips. Those at the Fermi level are averaged over about 0.1 eV, so beside a steep edge they take in its tail.", "The rest of the states lies in shells that aren't named, such as most elements' outer s, or in no orbital, as between the atoms. Most metals' empty p shells aren't projected on, so their neighbours' counts and shares take in part of that weight.", "The empty d shells of Ba and Sr are projected on for the shares, and not for the counts.", "The d shells of Ba and Sr are wide enough to take in part of the neighbours' states, so their weight at the Fermi level can be too high.", "These states are calculated without spin–orbit coupling, which would split Ba 5p."], "caution": "The crystal's structure or ground state is in some doubt; see the notes after the results.", "structure": {"cell": {"a": 4.338, "b": 7.161, "c": 16.474, "beta": 96.17}, "sites": [["Ba", "2m", 0.2921, 0, 0.7531], ["Ba", "2n", 0.0833, 0.5, 0.3747], ["Ba", "2n", 0.3687, 0.5, 0.1231], ["Sr", "1a", 0, 0, 0], ["Sr", "1g", 0.5, 0, 0.5]], "relaxed_in": "r²SCAN", "starting_structure": "a calculated one from the Alexandria database"}, "values": {"filled_shells": {"Ba 5p": {"electrons_per_atom": 6.0, "centre_eV": -14.68, "lower_mark_eV": -14.9, "upper_mark_eV": -14.5}}, "states_at_the_fermi_level_per_eV_per_atom": 0.82, "mean_states_per_eV_per_atom_in_ranges_from_the_fermi_level": {"−1.5 to 0 eV": 1.07, "−0.3 to 0 eV": 1.18, "0 to 0.3 eV": 0.82, "0 to 1.5 eV": 1.98}, "shares_at_the_fermi_level_percent": {"Ba 5d": 69, "Sr 4d": 18, "the rest": 13}, "states_at_the_fermi_level_per_eV_per_atom_of_its_element": {"Ba 5d": 0.76, "Sr 4d": 0.59}}, "ground_state": {"method": "r²SCAN", "program": "our DFT code", "energy_above_hull_meV_per_atom": 0, "magnetic_order": "antiferromagnetic"}, "notes_on_the_results": {"notes": ["Within 1.5 eV of the Fermi level the density of states, per eV and atom and averaged over about 0.1 eV, is highest (2.67) at +1.15 eV. Within 1.5 eV of the Fermi level it is lowest (0.52) at the lower end of that range.", "The remaining notes are on the crystal's structure and ground state.", "The crystal's relaxation began in space group P2/m with 4 atoms in the primitive cell, and didn't keep that symmetry.", "DFT often gives a metal weak moments that the real one lacks, so this one's may not be real.", "Against the structure on which the magnetic orders were first compared, the lowest one's relaxation strains the crystal by up to 3.3% and shifts atoms by up to 0.19 Å."]}, "run_times": {"this_property": ["Our DFT code, r²SCAN single point with density of states, 2 runs (16 atoms, 120 k-points, 405-point k-mesh for the density of states, spin-polarised): 31 to 44 min each on 16 vCPUs (AMD EPYC).", "Our DFT code, r²SCAN single point with density of states, 2 runs (16 atoms, 288 k-points, 405-point k-mesh for the density of states, spin-polarised): 23 to 27 min each on 32 vCPUs (AMD EPYC).", "Our DFT code, r²SCAN single point with density of states, with its SCF unconverged, 2 runs (16 atoms, 288 k-points, 405-point k-mesh for the density of states, spin-polarised): 22 to 23 min each on 16 vCPUs (AMD EPYC).", "Together these used 59 vCPU-hours.", "Of these, the runs added for the analysis of the shells (methods run: r²SCAN) used 32 vCPU-hours.", "Of these, the runs added for the analysis of the Fermi level (methods run: r²SCAN) used 27 vCPU-hours.", "A calculation may also rest on runs that weren't added for it."]}}